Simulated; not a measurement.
{"formula": "KYTi2O6", "space_group": "C2/c", "property": "spin–orbit splittings at the band edges", "method": {"name": "r²SCAN with spin–orbit coupling", "program": "dft", "known_error": "In our tests on 11 semiconductors with no atom heavier than tellurium, r²SCAN's split-off energies were typically 5% under the measured ones (in Carrier and Wei, arXiv:cond-mat/0403409), while its gaps are usually too narrow, and its spin splittings have had only one test against measurement (Sakano et al., arXiv:1205.3005)."}, "notes": ["The bands, and so the gap, were made self-consistent with spin–orbit coupling, with no atom moved.", "The crystal has an inversion, which with time reversal keeps every level twofold, so no band's spins are split.", "Coordinates of k are in the reciprocal axes of the conventional cell.", "The remaining notes are on the crystal's structure and ground state.", "In a wide-gap oxide of Ti, V, Nb, Ta, Mo or W, the gap in r²SCAN is typically 0 to 15% below the measured edge of absorption, by our tests."], "structure": {"cell": {"a": 10.625, "b": 9.902, "c": 6.022, "beta": 105.89}, "sites": [["K", "4e", 0, 0.1888, 0.25], ["Y", "4e", 0, 0.5965, 0.25], ["Ti", "8f", 0.2105, 0.0882, 0.7831], ["O", "8f", 0.1112, 0.422, 0.1293], ["O", "8f", 0.147, 0.2522, 0.7152], ["O", "8f", 0.1505, 0.0129, 0.0165]], "relaxed_in": "r²SCAN", "starting_structure": "a calculated one from the Alexandria database"}, "values": {"r²SCAN_gap_without_the_coupling_eV": 4.5, "r²SCAN_gap_with_the_coupling_eV": 4.5, "valence_top_at": "Γ", "conduction_bottom_at": "near k = (0.21, 0, 0.4)", "valence_spin_splitting_meV": 0, "valence_spin_splitting_coefficient_α_eV_Å": 0, "conduction_spin_splitting_meV": 0, "conduction_spin_splitting_coefficient_α_eV_Å": 0}, "ground_state": {"method": "r²SCAN", "program": "dft", "energy_above_hull_meV_per_atom": 20, "magnetic_order": "none"}, "notes_on_the_results": {"notes": ["Without the coupling, neither edge is a threefold level that lies clear of the other bands, so no split-off energy is given."]}, "run_times": {"this_property": ["r²SCAN+SOC single point with band energies (20 atoms, 36 k-points, with a search for the band edges over many further k-points): 17 s on 16 vCPUs (Intel Xeon)."]}}